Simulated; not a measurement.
{"formula": "C21H18O7", "space_group": "P1", "property": "orbital make-up of the electronic states", "method": {"name": "r²SCAN+rVV10, with Löwdin's projections of the states", "program": "our DFT code", "known_error": "In our tests on 61 crystals, our DFT code and VASP agreed within 0.05 eV on a centre and 1 point on a share nine times in ten, but another choice of orbitals often changes a share by 10 to 60% of itself, and typically moves a centre by 0.1 eV, or by 0.3 for an early metal's d and 0.7 for a metal's p."}, "notes": ["Our DFT code projects the states on free atoms' orbitals, made orthogonal by Löwdin's method, and our own script averages over energy, so counts and shares are approximate.", "A shell's centre is the mean energy of the middle 80% of its filled states, over all its element's atoms, and its marks are the means around their 10% and 90% points. Its count includes its share of the bonds, so a formally empty shell has one too.", "What a shell has below the lowest energy that is counted, as in the 2s bands of N, O and F, is left out, so its count can be short.", "Energies are from the valence-band top, and states are counted down to −12 eV. A shell may have gaps between its marks, so its centre is a mean and needn't be a level. Weight in a distant band can pull a mark far out, and the centre too.", "The shares of the highest filled and the lowest empty state are means over any states that are degenerate with them. Those within 0.3 eV can differ, since a flatter band nearby can outweigh that state.", "The rest of the states lies in shells that aren't named, such as most elements' outer s, or in no orbital, as between the atoms."], "caution": "The crystal's structure or ground state is in some doubt; see the notes after the results.", "values": {"filled_shells": {"C 2p": {"electrons_per_atom": 2.6, "centre_eV": -5.49, "lower_mark_eV": -9.6, "upper_mark_eV": -1.4}, "H 1s": {"electrons_per_atom": 0.6, "centre_eV": -5.92, "lower_mark_eV": -9.7, "upper_mark_eV": -3.2}, "O 2p": {"electrons_per_atom": 4.3, "centre_eV": -4.7, "lower_mark_eV": -8.6, "upper_mark_eV": -1.4}}, "shares_within_0.3_eV_of_the_valence_band_top_percent": {"C 2p": 66, "O 2p": 30, "H 1s": 3, "the rest": 2}, "shares_within_0.3_eV_of_the_conduction_band_bottom_percent": {"C 2p": 79, "O 2p": 17, "the rest": 3}, "shares_of_the_highest_filled_state_percent": {"C 2p": 70, "O 2p": 26, "H 1s": 2, "the rest": 2}, "shares_of_the_lowest_empty_state_percent": {"C 2p": 79, "O 2p": 18, "the rest": 3}}, "structure": {"cell": {"a": 3.753, "b": 8.085, "c": 14.442, "alpha": 72.1, "beta": 85.26, "gamma": 84.18}, "sites": [["C", "1a", 0, 0, 0], ["C", "1a", 0.0504, 0.2601, 0.4508], ["C", "1a", 0.0446, 0.9755, 0.2118], ["C", "1a", 0.066, 0.9811, 0.3061], ["C", "1a", 0.1088, 0.1259, 0.0326], ["C", "1a", 0.1384, 0.1188, 0.1327], ["C", "1a", 0.1858, 0.1278, 0.3239], ["C", "1a", 0.2562, 0.265, 0.1499], ["C", "1a", 0.2799, 0.27, 0.2446], ["C", "1a", 0.3698, 0.5703, 0.6574], ["C", "1a", 0.3957, 0.7394, 0.5942], ["C", "1a", 0.472, 0.5254, 0.7525], ["C", "1a", 0.5249, 0.8644, 0.6267], ["C", "1a", 0.507, 0.5475, 0.1858], ["C", "1a", 0.6027, 0.6521, 0.7843], ["C", "1a", 0.6289, 0.8224, 0.7227], ["C", "1a", 0.7602, 0.9463, 0.7618], ["C", "1a", 0.8492, 0.7151, 0.9171], ["C", "1a", 0.8516, 0.8962, 0.8596], ["C", "1a", 0.8482, 0.7019, 0.3757], ["C", "1a", 0.964, 0.0295, 0.8972], ["H", "1a", 0.0451, 0.6367, 0.3356], ["H", "1a", -0.0404, 0.2028, 0.5266], ["H", "1a", 0.1769, 0.2471, 0.9785], ["H", "1a", 0.2651, 0.4718, 0.6326], ["H", "1a", 0.3075, 0.7755, 0.5207], ["H", "1a", 0.3257, 0.3744, 0.0881], ["H", "1a", 0.2881, 0.6084, 0.1382], ["H", "1a", 0.4503, 0.3954, 0.8023], ["H", "1a", 0.5458, 0.9956, 0.5785], ["H", "1a", 0.5979, 0.6416, 0.2167], ["H", "1a", 0.5979, 0.7356, 0.3381], ["H", "1a", 0.7258, 0.5019, 0.1432], ["H", "1a", 0.8232, 0.3231, 0.4069], ["H", "1a", 0.798, 0.6155, 0.4491], ["H", "1a", 0.8988, 0.1661, 0.7514], ["H", "1a", 0.9325, 0.8751, 0.0487], ["H", "1a", 1.2421, 0.3557, 0.4458], ["H", "1a", 0.9441, 0.8644, 0.1989], ["O", "1a", -0.0229, 0.8523, 0.3879], ["O", "1a", 0.2178, 0.119, 0.418], ["O", "1a", 0.3917, 0.4072, 0.2669], ["O", "1a", 0.7086, 0.6022, 0.8773], ["O", "1a", 0.7899, 0.105, 0.705], ["O", "1a", 0.9669, 0.6481, 0.9971], ["O", "1a", 1.0145, 0.1782, 0.8367]], "relaxed_in": "r²SCAN+rVV10", "starting_structure": "a measured one from the Crystallography Open Database"}, "ground_state": {"method": "r²SCAN+rVV10", "program": "our DFT code", "energy_above_hull_meV_per_atom": 251, "magnetic_order": "none"}, "notes_on_the_results": {"notes": ["The remaining notes are on the crystal's structure and ground state.", "Its volume ends 10% smaller and its cell's a ends 9% shorter than in the measured structure from which it began. The calculation leaves out thermal and zero-point expansion.", "In our tests on crystals of molecules, so narrow a gap in r²SCAN+rVV10 was typically 25 to 40% narrower than HSE06's, which may itself be too narrow."]}, "run_times": {"this_property": ["Our DFT code, r²SCAN+rVV10 single point with density of states (46 atoms, 84 k-points, 420-point k-mesh for the density of states): 3.5 min on 16 vCPUs (AMD EPYC)."]}}